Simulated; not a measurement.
{"title": "The residual resistivity of Al3Zr (L12) with Zr on sites of Al, 5.8 for each 100 of all its sites, which is 8% of its Al sites", "composition, at.%": {"Zr": 30.8, "Al": 69.2}, "the perfect crystal": "Al3Zr (L12), Pm-3m (221)", "series": ["The residual resistivity of Al3Zr (L12) with Zr on sites of Al", "The residual resistivity of Al3Zr (L12) with defects, about 6 for each 100 of all the crystal's sites", "The residual resistivity of aluminides with the other element on sites of Al, about 6 for each 100 of all the crystal's sites"], "method": "The Kubo–Greenwood formula, summed by our own script on the levels and velocities of plane-wave PAW DFT in VASP 6.6.1, in r²SCAN, PBEsol and LDA, all on structures that PBEsol relaxed at 400 eV on 2×2×2 k-points. Each method has one self-consistent run on each cell, on 8 other inequivalent k-points, at 400 eV, with a Gaussian smearing of 0.1 eV and the PBE PAW datasets Al and Zr_sv. The runs have no spin, and no moments were tried. A periodic cell conducts perfectly by itself, so each one's conductivity, as a mean over directions, was summed with an added scattering rate η of 0.1 to 0.5 eV (a Lorentzian's half width), and fitted to 1/(ρ + aη) + cη. The result is the cells' mean ρ, and the extrapolation is our own. The atoms are at rest, so it leaves out phonons, as well as grain boundaries, surfaces, spin–orbit coupling and localisation beyond the cell.", "structures found by": "Three supercells of different shapes each had 52 Zr and 156 Al sites. In each, 12 random Al atoms were replaced by Zr. Each cell was shaken and relaxed on the learned potential PET-MAD, and PBEsol then relaxed its atoms and its cell. The disorder is frozen in, and wasn't annealed. We didn't calculate whether the crystal would hold so much, or would hold it in this form, so a real film may instead have other defects, clusters or a second phase.", "our tests": "We compared about 680 of our results with about 3 defects for each 100 sites, in PBEsol, with the dilute limit by another method and program, which they needn't match exactly. In hosts with ample carriers, about 530 defects with no spin gave a median of 0.99 times that limit, with four fifths between 0.78 and 1.22 times, and all between 0.3 and 2.5. Another 70 weak scatterers, whose limit is under 5 µΩ·cm, gave 0.8 to 2.3 times, and 34 that were run with spin 0.2 to 1.9. In semimetals and other hosts with few carriers, 46 gave 0.1 to 3.3 times. That leaves out the cases that we call unresolved and ten whose guests lay in another place, and no larger amount was compared. The functionals share these errors, so their spread is no bound on them.", "lab check": "This method narrowly passed its lab check on crystals. r²SCAN (or PBEsol, for three with moments) was off by a factor of 1.32 on average, where our limit for passing is 1.35, against the measured residual resistivities of 21 crystals with 2 to 26% of vacancies or solutes. It gave 0.6 to 1.3 times the measured value, but 3.5 times for one nitride whose perfect crystal is unstable. It put in the right order all ten pairs that differ only in amount, and whose measured values differ by over 20%. None had interstitials or exchanged atoms, and none was of NiAl, TiN, Ru, Mo, Rh or Ir.", "results": {"r²SCAN": {"the residual resistivity, in µΩ·cm": 101, "the same from each cell alone, µΩ·cm": [107, 97.0, 99.7], "the same from η of 0.2 to 0.6 eV, µΩ·cm": 104, "the same for the perfect crystal, which should give zero, µΩ·cm": 0.6, "states at the Fermi level, per eV and atom": 0.39, "the perfect crystal's states there": 0.39}, "PBEsol": {"the residual resistivity, in µΩ·cm": 99.9, "the same from each cell alone, µΩ·cm": [106, 95.9, 97.8], "the same from η of 0.2 to 0.6 eV, µΩ·cm": 102, "the same for the perfect crystal, which should give zero, µΩ·cm": 0.7, "states at the Fermi level, per eV and atom": 0.43, "the perfect crystal's states there": 0.42}, "LDA": {"the residual resistivity, in µΩ·cm": 100, "the same from each cell alone, µΩ·cm": [106, 96.6, 98.3], "the same from η of 0.2 to 0.6 eV, µΩ·cm": 102, "the same for the perfect crystal, which should give zero, µΩ·cm": 0.7, "states at the Fermi level, per eV and atom": 0.43, "the perfect crystal's states there": 0.42}}, "the methods' range, as % of their mean": 1, "the resistivity over the number of defects for each 100 of all the sites, µΩ·cm": {"r²SCAN": 18, "PBEsol": 17, "LDA": 17}, "each element's rough share of the states at the Fermi level within the atoms' spheres, in r²SCAN, %": {"Zr": 81, "Al": 19}, "the relaxed cells, in PBEsol": {"density, g/cm³": 4.44, "the perfect crystal's density, g/cm³": 4.23, "swelling over the perfect crystal with as many sites, % by volume (unsure by 0.5 points or more)": 3.4, "the largest principal strain of any cell against the perfect crystal, at equal volumes, % (unsure by up to 2 points)": 0.2, "rms move of the atoms from their sites, Å": 0.06, "shortest and typical distance from an atom of the first element to the nearest of the second, Å": {"Zr–Zr": [2.84, 3.01], "Zr–Al": [2.77, 2.85], "Al–Al": [2.8, 2.88]}}, "the first cell": {"vectors, Å": [[-0.011, -12.391, -8.254], [-0.006, -8.242, 12.353], [-16.454, -0.014, -0.001]], "atoms, Å": [["Al", -12.35, -14.43, 2.05], ["Al", -10.3, -16.54, 2.02], ["Al", -10.31, -14.46, 0.0], ["Al", -12.32, -14.5, 6.17], ["Al", -10.3, -14.45, 4.14], ["Al", -12.36, -10.35, -2.07], ["Al", -10.31, -12.41, -2.08], ["Al", -10.28, -10.37, -4.12], ["Al", -12.38, -10.35, 2.04], ["Al", -10.3, -12.4, 2.06], ["Al", -10.28, -10.36, -0.01], ["Al", -12.38, -10.32, 6.18], ["Al", -10.28, -12.42, 6.14], ["Al", -10.29, -10.33, 4.1], ["Al", -12.39, -10.32, 10.3], ["Al", -10.29, -4.14, -2.07], ["Al", -10.31, -10.3, 8.23], ["Al", -12.35, -6.18, -2.06], ["Al", -10.29, -8.26, -2.04], ["Al", -10.29, -14.45, 8.2], ["Al", -12.34, -6.2, 2.08], ["Al", -10.3, -8.26, 2.07], ["Al", -10.3, -6.19, -0.02], ["Al", -12.36, -6.17, 6.15], ["Al", -10.3, -8.22, 6.18], ["Al", -10.31, -6.18, 4.13], ["Al", -12.36, -18.61, 2.03], ["Al", -10.3, -8.25, 10.29], ["Al", -10.3, -6.19, 8.2], ["Al", -12.35, -2.04, 2.04], ["Al", -10.29, -4.13, 2.04], ["Al", -10.28, -2.06, -0.01], ["Al", -12.35, -14.49, -2.06], ["Al", -10.3, -14.47, -4.15], ["Al", -12.34, -10.33, -6.21], ["Al", -10.28, -12.36, -6.2], ["Al", -10.29, -18.59, 4.1], ["Al", -8.23, -14.4, 2.06], ["Al", -6.15, -16.5, 2.04], ["Al", -6.15, -14.43, -0.03], ["Al", -8.22, -14.47, 6.16], ["Al", -6.19, -14.44, 4.14], ["Al", -8.24, -10.37, -2.03], ["Al", -6.2, -12.4, -2.05], ["Al", -6.2, -10.34, -4.13], ["Al", -8.2, -10.32, 2.03], ["Al", -6.17, -12.35, 2.04], ["Al", -8.22, -10.29, 6.16], ["Al", -6.19, -12.39, 6.16], ["Al", -6.17, -10.31, 4.09], ["Al", -8.21, -10.33, 10.3], ["Al", -6.16, -10.32, 8.22], ["Al", -8.23, -6.15, -2.07], ["Al", -6.18, -8.23, -2.04], ["Al", -6.18, -14.44, 8.2], ["Al", -8.21, -6.2, 2.06], ["Al", -6.16, -8.27, 2.03], ["Al", -6.19, -6.18, -0.01], ["Al", -6.2, -8.23, 6.17], ["Al", -6.18, -6.21, 4.1], ["Al", -8.26, -18.62, 2.0], ["Al", -6.18, -8.28, 10.28], ["Al", -6.18, -6.19, 8.21], ["Al", -8.2, -2.04, 2.03], ["Al", -6.14, -4.11, 2.02], ["Al", -6.15, -2.08, -0.03], ["Al", -8.22, -14.49, -2.09], ["Al", -6.2, -16.52, -2.07], ["Al", -6.15, -14.44, -4.11], ["Al", -8.2, -10.35, -6.2], ["Al", -6.18, -12.36, -6.21], ["Al", -6.2, -18.57, 4.12], ["Al", -4.13, -14.43, 2.06], ["Al", -2.07, -16.5, 2.04], ["Al", -2.06, -14.46, 0.0], ["Al", -4.18, -14.48, 6.16], ["Al", -2.08, -16.49, 6.14], ["Al", -2.07, -14.43, 4.12], ["Al", -4.13, -10.34, -2.04], ["Al", -2.04, -12.38, -2.06], ["Al", -2.05, -10.36, -4.13], ["Al", -4.15, -10.33, 2.03], ["Al", -2.07, -12.38, 2.06], ["Al", -2.08, -10.35, 0.0], ["Al", -4.14, -10.28, 6.16], ["Al", -2.08, -12.38, 6.14], ["Al", -2.08, -10.32, 4.09], ["Al", -4.14, -10.32, 10.28], ["Al", -2.05, -4.13, -2.06], ["Al", -2.06, -10.28, 8.23], ["Al", -4.14, -6.17, -2.09], ["Al", -2.07, -8.27, -2.06], ["Al", -2.09, -14.44, 8.22], ["Al", -4.15, -6.2, 2.08], ["Al", -2.07, -8.28, 2.07], ["Al", -2.05, -6.19, -0.02], ["Al", -4.14, -6.18, 6.18], ["Al", -2.07, -8.24, 6.17], ["Al", -2.04, -6.19, 4.13], ["Al", -4.13, -18.57, 2.02], ["Al", -2.05, -8.26, 10.28], ["Al", -2.06, -6.16, 8.22], ["Al", -2.09, -4.12, 2.07], ["Al", -2.09, -2.04, 0.0], ["Al", -4.14, -14.48, -2.07], ["Al", -2.06, -16.52, -2.06], ["Al", -2.08, -14.45, -4.14], ["Al", -4.13, -10.32, -6.19], ["Al", -2.09, -12.38, -6.19], ["Al", -2.07, -18.57, 4.1], ["Al", -0.01, -14.44, 2.05], ["Al", -14.41, -16.51, 2.05], ["Al", -14.41, -14.45, -0.02], ["Al", -16.45, -14.46, 6.17], ["Al", -14.42, -16.52, 6.18], ["Al", -14.4, -14.45, 4.15], ["Al", -16.43, -10.33, -2.06], ["Al", -14.38, -12.37, -2.06], ["Al", -14.42, -10.31, -4.13], ["Al", -16.46, -10.36, 2.05], ["Al", -14.42, -12.39, 2.05], ["Al", -14.41, -10.32, -0.02], ["Al", -16.45, -10.32, 6.17], ["Al", -14.39, -12.41, 6.19], ["Al", -14.42, -10.34, 4.12], ["Al", -14.41, -4.15, -2.07], ["Al", -14.43, -10.34, 8.25], ["Al", -16.46, -6.19, -2.06], ["Al", -0.02, -6.19, 2.07], ["Al", -14.41, -8.29, 2.05], ["Al", -14.39, -6.2, 0.01], ["Al", -16.44, -6.19, 6.16], ["Al", -14.39, -8.24, 6.15], ["Al", -16.46, -18.58, 2.03], ["Al", -14.42, -8.27, 10.29], ["Al", -14.4, -6.2, 8.21], ["Al", -0.01, -2.04, 2.06], ["Al", -14.39, -4.11, 2.06], ["Al", -14.41, -2.09, -0.02], ["Al", -16.45, -14.47, -2.05], ["Al", -14.39, -4.17, 6.16], ["Al", -14.4, -14.46, -4.13], ["Al", -14.4, -12.37, -6.18], ["Al", -14.41, -18.58, 4.13], ["Zr", -12.42, -16.51, 0.06], ["Zr", -12.36, -16.53, 4.02], ["Zr", -10.19, -16.54, 6.14], ["Zr", -12.34, -12.43, -4.13], ["Zr", -12.36, -12.39, 0.01], ["Zr", -12.36, -12.36, 4.09], ["Zr", -12.27, -12.31, 8.22], ["Zr", -12.24, -8.33, -4.13], ["Zr", -12.26, -8.29, 0.05], ["Zr", -12.33, -8.37, 4.1], ["Zr", -12.36, -8.29, 8.26], ["Zr", -12.29, -4.1, 0.01], ["Zr", -12.35, -4.06, 4.05], ["Zr", -10.26, -16.53, -2.05], ["Zr", -12.32, -8.27, 12.33], ["Zr", -8.15, -16.43, 0.1], ["Zr", -8.24, -16.53, 3.93], ["Zr", -6.24, -16.52, 6.18], ["Zr", -8.25, -12.44, -4.12], ["Zr", -8.3, -12.45, -0.01], ["Zr", -6.18, -10.33, -0.02], ["Zr", -8.24, -12.34, 4.11], ["Zr", -8.31, -12.34, 8.17], ["Zr", -6.18, -4.14, -2.11], ["Zr", -8.26, -8.28, -3.98], ["Zr", -8.31, -8.2, 0.02], ["Zr", -8.26, -8.31, 4.06], ["Zr", -8.25, -6.17, 6.17], ["Zr", -8.26, -8.32, 8.28], ["Zr", -8.31, -4.14, 0.03], ["Zr", -8.16, -4.08, 3.99], ["Zr", -8.26, -8.27, 12.31], ["Zr", -4.11, -16.5, 0.0], ["Zr", -4.1, -16.5, 4.03], ["Zr", -4.13, -12.37, -4.03], ["Zr", -4.05, -12.47, -0.02], ["Zr", -4.11, -12.36, 4.12], ["Zr", -4.07, -12.36, 8.13], ["Zr", -4.07, -8.28, -4.08], ["Zr", -4.04, -8.21, 0.01], ["Zr", -4.09, -8.25, 4.12], ["Zr", -4.1, -8.22, 8.22], ["Zr", -4.08, -4.2, 0.01], ["Zr", -4.11, -2.02, 2.07], ["Zr", -4.1, -4.19, 4.18], ["Zr", -4.16, -20.56, 4.01], ["Zr", -0.01, -16.49, 0.0], ["Zr", -0.02, -16.45, 4.03], ["Zr", -16.44, -12.47, -4.06], ["Zr", -0.02, -12.4, 0.0], ["Zr", -0.02, -12.37, 4.1], ["Zr", -0.07, -12.37, 8.14], ["Zr", -0.03, -10.32, 10.3], ["Zr", -0.1, -8.26, -4.12], ["Zr", -14.39, -8.24, -2.03], ["Zr", -14.38, -6.22, -4.1], ["Zr", -0.11, -8.29, 0.05], ["Zr", -0.07, -8.34, 4.11], ["Zr", -14.43, -6.21, 4.08], ["Zr", -0.02, -8.18, 8.19], ["Zr", -0.03, -4.16, 0.08], ["Zr", -0.05, -4.06, 4.13], ["Zr", -16.45, -20.63, 4.08], ["Zr", -0.03, -10.33, -6.2]]}, "run_times": ["relaxations with the learned potential PET-MAD, and not DFT, 4 runs (208 atoms): 33 to 35 s each on 4 vCPUs (AMD EPYC, Intel Xeon).", "PBEsol relaxation, in VASP, 4 runs (208 atoms): 757 to 1,977 s each on 32 vCPUs (AMD EPYC, Intel Xeon).", "r²SCAN single point with optical matrix elements, in VASP, 6 runs (208 atoms): 1,874 to 2,646 s each on 32 vCPUs (AMD EPYC, Intel Xeon).", "PBEsol single point with optical matrix elements, in VASP, 6 runs (208 atoms): 952 to 2,842 s each on 32 vCPUs (AMD EPYC).", "LDA single point with optical matrix elements, in VASP, 6 runs (208 atoms): 1,139 to 2,384 s each on 32 vCPUs (AMD EPYC, Intel Xeon)."]}